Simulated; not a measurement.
{"formula": "ZnAlAsSe", "space_group": "R3m", "property": "a calculation that gave no result", "of": {"calculation": "a switching path"}, "method": {"name": "a switching path, for the crystal as relaxed in r²SCAN", "program": "The DFT code for the ground state"}, "notes": ["The remaining notes are on the crystal's structure and ground state.", "The gap in r²SCAN is typically 20 to 30% too narrow, by our tests."], "structure": {"cell": {"a": 4.011, "c": 19.629}, "sites": [["Zn", "3a", 0, 0, 0], ["Al", "3a", 0, 0, 0.496], ["As", "3a", 0, 0, 0.1234], ["Se", "3a", 0, 0, 0.6205]], "relaxed_in": "r²SCAN", "starting_structure": "a calculated one, made by putting other elements into a structure from the Materials Project or the Crystallography Open Database and relaxing it with the learned potential PET-OMat"}, "ground_state": {"method": "r²SCAN", "program": "dft", "energy_above_hull_meV_per_atom": 1, "magnetic_order": "none"}, "notes_on_the_results": {"notes": ["The polarisation would be the change from a reference, a non-polar structure halfway to the reversed crystal, and each one that DFT was given couldn't be relaxed, or changed too far as it relaxed. The search found only far references, which take a large shear, or a shift of over 1.2 Å for some atom or 0.56 Å as a root mean square. A real crystal may well not switch by so long a route."]}, "run_times": {"this_calculation": ["r²SCAN relaxation, 2 runs (4 atoms): 15 s (500 k-points, 6 steps) and 25 s (108 k-points, 16 steps) on 4 vCPUs (AMD EPYC).", "r²SCAN relaxation (4 atoms, 2,916 k-points, 4 steps): 17 s on 16 vCPUs (AMD EPYC).", "Together these used 7.2 vCPU-minutes."]}}